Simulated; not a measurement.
{"formula": "La2IrAgZn", "space_group": "P2_1/m", "property": "relaxed structure and formation energy", "method": {"name": "r²SCAN", "program": "our DFT code", "known_error": "On alloys and other crystals with few anions or none in our tests, it missed measured formation enthalpies by 0.05 eV per atom and volumes by 1.5% on average. Its competing phases and elements may have used any of our builds. Put on one zero, their energies agreed within 0.13 meV per atom in nine of ten, but about one magnetic run in fifty ended in another state."}, "notes": ["A learned potential took the relaxation's first steps, and DFT finished it. No distortion of lower symmetry was looked for, except any that an order of spins or orbitals brings, so the crystal may be unstable against one.", "The values with spin–orbit coupling rest on a further run, with no atom moved. All the others leave it out. In our tests on six compounds, our DFT code and VASP differed by 0.01 eV per atom on average in the coupling's effect on the formation energy.", "The hull is built from a list of measured and predicted phases of these elements, in the same method. Most of those were relaxed by a learned potential and then loosely by DFT, which in a few left the potential's cell as it was.", "In our tests the cohesive energies of 22 transition metals missed by 0.4 eV per atom on average, and a compound carries its elements' errors in proportion.", "The states at the Fermi level are averaged over about 0.1 eV.", "A label such as La1 counts that element's sites, in the structure's order.", "The formation energy is relative to double hcp La, fcc Ir, fcc Ag and hcp Zn.", "Our list of phases has no other structure of this formula, so none was compared."], "values": {"formation_energy_eV_per_atom": -0.521, "energy_above_hull_meV_per_atom": 35, "cohesive_energy_eV_per_atom": 4.39, "band_gap_eV": 0.0, "states_at_fermi_level_per_eV_per_atom": 0.59, "unenhanced_sommerfeld_coefficient_mJ_per_K2_per_mol_of_atoms": 1.4, "density_g_per_cm3": 8.63, "volume_Å3_per_atom": 24.76, "magnetic_order": "none", "formation_energy_with_spin_orbit_eV_per_atom": -0.51, "band_gap_with_spin_orbit_eV": 0.0, "states_at_fermi_level_with_spin_orbit_per_eV_per_atom": 0.59, "dimensions_of_bonding": 3, "is_polar": false, "nearest_neighbours_Å": {"Ir–Zn": 2.54, "Ag–Zn": 2.7, "La–Ir": 2.87}, "neighbours": {"La1": "3 Ir (2 at 2.89 and 1 at 3.48 Å, the nearest two 98° apart), 3 Ag (2 at 3.25 and 1 at 3.62 Å), 3 Zn (2 at 3.32 and 1 at 3.33 Å) and 3 La (1 at 3.62 and 2 at 3.92 Å)", "La2": "3 Ir (2 at 2.87 and 1 at 3.01 Å), 3 Ag (2 at 3.34 and 1 at 3.44 Å), 3 Zn (2 at 3.57 and 1 at 3.61 Å) and 5 La (1 at 3.62, 2 at 3.92 and 2 at 3.94 Å)", "Ir": "1 Zn at 2.54 Å, 6 La (5 at 2.87 to 3.01 and 1 at 3.48 Å) and 2 Ir at 3.06 Å", "Ag": "3 Zn (2 at 2.70 and 1 at 2.91 Å) and 6 La at 3.25 to 3.62 Å", "Zn": "1 Ir at 2.54 Å, 3 Ag (2 at 2.70 and 1 at 2.91 Å), 2 Zn at 3.22 Å and 6 La at 3.32 to 3.61 Å [distorted cuboctahedron]"}, "lowest_mixture_of_other_formulas": [{"formula": "La2IrAg", "space_group": "P2_1/m", "share_of_atoms": 0.4, "formation_energy_eV_per_atom": -0.613, "structure_is_by_analogy": true}, {"formula": "LaIrZn", "space_group": "Pnma", "share_of_atoms": 0.3, "formation_energy_eV_per_atom": -0.681, "structure_is_by_analogy": true}, {"formula": "LaAgZn", "space_group": "Imm2", "share_of_atoms": 0.3, "formation_energy_eV_per_atom": -0.352, "structure_is_by_analogy": true}], "energy_above_that_mixture_meV_per_atom": 35}, "structure": {"cell": {"a": 7.728, "b": 4.34, "c": 7.829, "beta": 109.48}, "sites": [["La", "2e", 0.1309, 0.25, 0.3507], ["La", "2e", 0.2767, 0.25, 0.9573], ["Ir", "2e", 0.8697, 0.25, 0.8926], ["Ag", "2e", 0.6592, 0.25, 0.3405], ["Zn", "2e", 0.5487, 0.25, 0.661]], "relaxed_in": "r²SCAN", "before_relaxation": {"source": "a calculated one from the Alexandria database", "space_group": "P2_1/m", "cell": {"a": 7.817, "b": 4.337, "c": 7.86, "beta": 109.59}, "sites": [["La", "2e", 0.1271, 0.25, 0.3508], ["La", "2e", 0.2777, 0.25, 0.9602], ["Ir", "2e", 0.873, 0.25, 0.8928], ["Ag", "2e", 0.6644, 0.25, 0.3369], ["Zn", "2e", 0.5505, 0.25, 0.6597]]}}, "notes_on_the_results": {"notes": ["No lower state came from starting with parallel or opposed spins."]}, "run_times": {"relaxation_and_ground_state": ["The learned potential PET-MAD, first guess at the structure, which DFT may not use (10 atoms): 10 s on 4 vCPUs (Intel Xeon).", "Our DFT code, r²SCAN single point, 4 runs (10 atoms): from 14 s (128 k-points, light settings) to 31 s (36 k-points, spin-polarised) on 4 vCPUs (AMD EPYC), summing to 75 s.", "Our DFT code, r²SCAN single point, 9 runs: from 9 s (10 atoms, 120 k-points, spin-polarised, light settings) to 47 s (20 atoms, 64 k-points, spin-polarised, light settings) on 16 vCPUs (AMD EPYC), summing to 2.5 min.", "Our DFT code, r²SCAN relaxation (10 atoms, 144 k-points, 6 steps): 11 s on 16 vCPUs (AMD EPYC).", "Our DFT code, r²SCAN single point with band energies (10 atoms, 180 k-points, bands at 265 k-points): 18 s on 16 vCPUs (AMD EPYC).", "Our DFT code, r²SCAN single point with density of states (10 atoms, 80 k-points, 640-point k-mesh for the density of states): 13 s on 16 vCPUs (AMD EPYC).", "Our DFT code, r²SCAN+SOC single point with density of states (10 atoms, 80 k-points, 640-point k-mesh for the density of states): 52 s on 16 vCPUs (AMD EPYC).", "Together these used 71 vCPU-minutes."]}}